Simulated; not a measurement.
{"formula": "MoS2", "space_group": "P6_3/mmc", "property": "point defect", "of": {"defect": "W on Mo's site"}, "method": {"name": "r²SCAN+rVV10 supercell at one k-point, searched from several starting structures in PBEsol, corrected for its size, and set against HSE06's band edges", "program": "VASP 6.6.1, with our DFT code for the band edges and the permittivity, and pydefect 0.10.1 for the correction", "known_error": "Twenty-nine levels of Ti to Cu, nearly all in tetrahedral semiconductors, were 0.2 eV from measured ones on average, but both in gaps of over 3.5 eV were 0.8 too high; formation energies were 0.5 eV off for Schottky and Frenkel pairs, nearly all in halides, and a like calculation of neutral oxygen vacancies was 0.8 eV off; those tests had no 4d or 5d guest."}, "notes": ["Charges from +2 to 0 were calculated, in a supercell of 54 atoms whose images lie 9.5 Å apart. There, at one mean-value k-point, away from Γ, VASP relaxed ten defect structures with PBEsol, and then, with r²SCAN+rVV10, the best at each charge that the defect held. A relaxation stops, often at its first step in the second functional, once it is predicted to gain under 4 meV more in the first or 8 meV in the second, and that gain is counted. One that runs out of steps may have up to 50 meV left. The size correction (after Kumagai and Oba) uses a static permittivity of 4.2 to 13.5 by axis.", "Each charge's spin was chosen at a k-point that splits degenerate levels, and in PBEsol unless another came close there, so a higher one may be the true one. Only the nearest neighbours are listed, so longer bonds may be left out.", "Spin–orbit coupling is left out, though it is strong in the 5d shell of W, so any level or spin that involves that shell is less sure.", "The remaining notes are on the crystal's structure and ground state.", "A crystal with this formula and space group has been made, but this one began from another, predicted structure, and needn't have the same arrangement of atoms.", "The gap in r²SCAN+rVV10 is typically 20 to 30% too narrow, by our tests."], "caution": "Some of these results are doubtful; see the notes after them.", "structure": {"cell": {"a": 3.171, "c": 13.567}, "sites": [["Mo", "2c", "1/3", "2/3", 0.25], ["S", "4e", 0, 0, 0.1353]], "relaxed_in": "r²SCAN+rVV10", "starting_structure": "a calculated one from the Alexandria database"}, "values": {"host_band_gap_eV": 1.75, "stable_charges": [0], "further_charges_may_be_stable": true, "transition_levels": [], "formation_energy_with_fermi_level_at_valence_band_top_eV": {"0": 0.16}, "formation_energy_with_fermi_level_in_mid_gap_eV": 0.16, "growth_for_these_energies": {"favours_the_defect": "most", "chemical_potentials_from_elements_at_0_K_eV": {"W": -2.82, "Mo": -2.9}, "in_equilibrium_with": ["solid WMoS₄ from the Materials Project"]}}, "ground_state": {"method": "r²SCAN+rVV10", "program": "our DFT code", "energy_above_hull_meV_per_atom": 24, "magnetic_order": "none"}, "notes_on_the_results": {"notes": ["The perfect crystal gains by a distortion that a defect or a carrier set off in another calculation, so it is probably unstable at 0 K, and these numbers are for the undistorted form.", "Aligned by the mean electrostatic potential, HSE06's valence-band top lies 0.28 eV below r²SCAN+rVV10's, and its conduction-band bottom 0.12 eV above r²SCAN+rVV10's, whose gap is 1.34 eV with the supercell's settings. Unless it is said below, a deep level stays put while those edges move, so its depth changes by that edge's shift.", "The defect is neutral at every Fermi level, with no level in the gap.", "At a charge of 0, it has 6 S at 2.40 Å, where Mo had 6 S at 2.40 Å.", "Where W has a partly filled d or f shell, its levels are less sure, since r²SCAN misplaces such a shell. No run was made at a negative charge, since the search stops where PBEsol shows no level of the defect's own for more electrons, so such a state isn't ruled out.", "The remaining notes are on the crystal's structure and ground state.", "The crystal lies 24 meV per atom above another structure of this formula, a measured one (COD 1531960) in space group P6_3/mmc too but with its atoms arranged differently."]}, "run_times": {"this_property": ["Our DFT code, r²SCAN single point, 2 runs (6 atoms): 5 s (98 k-points) and 6 s (432 k-points) on 4 vCPUs (AMD EPYC).", "Our DFT code, r²SCAN single point with band energies, 4 runs (6 atoms): from 4 s (98 k-points, bands at 16 k-points) to 6 s (98 k-points, bands at 67 k-points) on 4 vCPUs (AMD EPYC), summing to 20 s.", "Our DFT code, HSE06 single point with band energies (6 atoms, 162 k-points, bands at 1 k-point): 23 s on 16 vCPUs (AMD EPYC).", "Our DFT code, r²SCAN DFPT Γ-point phonons, permittivity and Born charges with their ground state (6 atoms, 162 k-points, further k-points of its own for the field's response): 35 s on 4 vCPUs (AMD EPYC).", "pydefect, finite-size charge corrections, 5 runs: 2 to 3 s each on 4 vCPUs (AMD EPYC), summing to 11 s.", "Its runs, timed or not, include those on the perfect crystal, and any on an element, but not those behind its hull of competing phases."]}}